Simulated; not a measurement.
{"formula": "Ge5Te4S", "space_group": "Imm2", "property": "band gap", "method": {"name": "HSE06, without phonons or spin–orbit coupling, but for the values that name the coupling", "program": "dft"}, "notes": ["HSE06's band edges were sought on its k-mesh, at points where the ground state's bands lie at or near their edges, and where its own levels pointed to a narrower gap. So a place that symmetry doesn't fix is usually taken from those bands, and is only rough.", "The change that spin–orbit coupling makes to the gap is from HSE06 made self-consistent with it.", "In our tests on 16 gaps under 4 eV, HSE06 with the coupling was 0.2 eV narrower than measured on average, and it can be 1 eV narrower in an ionic crystal.", "Coordinates of k are in the reciprocal axes of the conventional cell.", "The remaining notes are on the crystal's structure and ground state.", "The ground state's two gaps alone don't show whether spin–orbit coupling has inverted the bands."], "values": {"band_gap_eV": 0.55, "gap_type": "indirect", "valence_top_at": "near k = (0, 1, 0.39)", "conduction_bottom_at": "near k = (0.05, 1, 0.47)", "least_direct_gap_eV": 0.69, "least_direct_gap_at": "near k = (0, 1, 0.39)", "band_gap_with_spin_orbit_eV": 0.47, "least_direct_gap_with_spin_orbit_eV": 0.6}, "structure": {"cell": {"a": 4.071, "b": 29.228, "c": 4.345}, "sites": [["Ge", "2a", 0, 0, 0], ["Ge", "4d", 0, 0.1998, 0.0629], ["Ge", "4d", 0, 0.4053, 0.0679], ["Te", "4d", 0, 0.0991, 0.1327], ["Te", "4d", 0, 0.3022, 0.1304], ["S", "2b", 0, 0.5, 0.1507]], "relaxed_in": "r²SCAN+rVV10", "starting_structure": "a calculated one from the Alexandria database"}, "ground_state": {"method": "r²SCAN+rVV10", "program": "dft", "energy_above_hull_meV_per_atom": 73, "band_gap_eV": 0.33, "band_gap_with_spin_orbit_eV": 0.25, "magnetic_order": "none"}, "notes_on_the_results": {"notes": ["At their nearest, the two edges' k-points lie 0.14 Å⁻¹ apart."], "on_the_method": {"known_error": "In our tests on 27 semiconductors to which it gave under 1 eV, HSE06 missed the measured gap by 0.2 eV on average."}}, "run_times": {"this_property": ["HSE06 single point with band energies, 3 runs (10 atoms): from 81 s (25 k-points, bands at 8 k-points) to 5.1 min (81 k-points, bands at 7 k-points) on 16 vCPUs (AMD EPYC), summing to 9.1 min.", "HSE06+SOC single point with band energies, 4 runs (10 atoms, 49 k-points): from 6.9 min (bands at 3 k-points) to 19 min (bands at 15 k-points) on 32 vCPUs (AMD EPYC), summing to 61 min.", "Together these used 35 vCPU-hours."]}}